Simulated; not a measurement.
{"formula": "Ba2MnO4", "space_group": "Pna2_1", "property": "relaxed structure and formation energy", "method": {"name": "r²SCAN+U (U = 1.7 eV on Mn)", "program": "dft", "known_error": "On oxides and halides with a U in our tests, it missed measured formation enthalpies by 0.03 eV per atom and volumes by 1% on average. Its competing phases and elements may have used any of our builds. Put on one zero, their energies agreed within 0.13 meV per atom in nine of ten, but about one magnetic run in fifty ended in another state."}, "notes": ["A learned potential took the relaxation's first steps, and DFT finished it. No distortion of lower symmetry was looked for, except any that an order of spins or orbitals brings, so the crystal may be unstable against one.", "The hull is built from a list of measured and predicted phases of these elements, in the same method. Most of those were relaxed by a learned potential and then loosely by DFT, which in a few left the potential's cell as it was.", "The energies of the metals with a U, and of O₂, F₂ and Cl₂, each have a shift that is fitted to measured formation enthalpies.", "A label such as Ba1 counts that element's sites, in the structure's order.", "The formation energy is relative to bcc Ba, Mn's fitted energy and O₂'s fitted energy.", "In our tests on oxides, the gap in r²SCAN with a U missed measured ones by 0.5 eV on average, and was about as often too wide as too narrow.", "r²SCAN+U can choose the wrong magnetic order, or give one to a crystal that really has none."], "caution": "Some of these results are doubtful; see the notes after them.", "values": {"formation_energy_eV_per_atom": -2.564, "energy_above_hull_meV_per_atom": 87, "band_gap_eV": 1.39, "gap_is_direct": false, "least_direct_gap_eV": 1.45, "density_g_per_cm3": 5.55, "volume_Å3_per_atom": 16.84, "magnetic_order": "antiferromagnetic", "kind_of_order_is_decided_in_this_method": true, "net_moment_μB_per_formula_unit": 0.0, "dimensions_of_bonding": 3, "is_polar": true, "nearest_neighbours_Å": {"Mn–O": 1.76, "Ba–O": 2.62}, "neighbours": {"Ba1": "8 O at 2.67 to 2.89 Å [1 more O at 3.67 Å]", "Ba2": "10 O at 2.62 to 3.47 Å and 1 Mn at 3.28 Å [1 more O at 3.85 Å]", "Mn": "4 O at 1.76 to 1.79 Å [MnO₄ tetrahedron, angles 98 to 126°]", "O1": "1 Mn at 1.78 Å and 3 Ba (1 at 2.62, 1 at 2.79 and 1 at 2.89 Å)", "O2": "1 Mn at 1.79 Å and 5 Ba at 2.75 to 3.11 Å", "O3 and O4": "1 Mn at 1.76 to 1.77 Å and 5 Ba (4 at 2.67 to 3.08 and 1 at 3.46 to 3.47 Å)"}, "shortest_distances_of_other_pairs_Å": {"Ba–Ba": 3.87}, "lowest_mixture_of_other_formulas": [{"formula": "Ba4Mn3O10", "space_group": "Cmce", "share_of_atoms": 0.809, "formation_energy_eV_per_atom": -2.608, "structure_is_from": "the Materials Project"}, {"formula": "BaO", "space_group": "Fm-3m", "share_of_atoms": 0.191, "formation_energy_eV_per_atom": -2.833, "structure_is_from": "the Materials Project"}], "energy_above_that_mixture_meV_per_atom": 87}, "structure": {"cell": {"a": 7.605, "b": 10.42, "c": 5.949}, "sites": [["Ba", "4a", 0.0043, 0.1954, 0], ["Ba", "4a", 0.1459, 0.4263, 0.4855], ["Mn", "4a", 0.2146, 0.0785, 0.4883], ["O", "4a", 0.0134, 0.9223, 0.9198], ["O", "4a", 0.177, 0.4267, 0.0065], ["O", "4a", 0.1895, 0.6497, 0.23], ["O", "4a", 0.1976, 0.6463, 0.7415]], "relaxed_in": "r²SCAN+U (U = 1.7 eV on Mn)", "before_relaxation": {"source": "a guess, made by putting other elements into another crystal's structure, and relaxing or resizing it with learned potentials", "space_group": "Pna2_1", "cell": {"a": 7.593, "b": 10.462, "c": 5.916}, "sites": [["Ba", "4a", 0.0044, 0.1936, 0], ["Ba", "4a", 0.146, 0.4258, 0.4901], ["Mn", "4a", 0.2159, 0.0793, 0.4916], ["O", "4a", 0.0119, 0.9228, 0.926], ["O", "4a", 0.1772, 0.4276, 0.0088], ["O", "4a", 0.1838, 0.648, 0.2353], ["O", "4a", 0.1979, 0.6487, 0.7441]]}}, "notes_on_the_results": {"notes": ["Through its 8 O, Ba1 shares faces with 7 Ba, edges with 1 Ba and 2 Mn, and corners with 5 Ba and 4 Mn. Through its 10 O, Ba2 shares faces with 7 Ba and 1 Mn, edges with 3 Ba and 3 Mn, and corners with 9 Ba and 1 Mn. Through its 4 O, Mn shares a face with 1 Ba, edges with 5 Ba, and corners with 5 Ba.", "Another structure of this formula, one from the Materials Project in space group I4/mmm, lies 61 meV per atom below the crystal. That structure has a formation energy of −2.624 eV per atom and 14.7 Å³ per atom, and is listed with 7 atoms in its primitive cell. On its own mesh of k-points, that structure's gap is 0.7 eV in r²SCAN+U (a full calculation may find another magnetic order, and a gap that differs by about 1 eV).", "The relaxed crystal is itself among the listed phases, one built by analogy.", "Occupations of the d shells' natural orbitals, out of 1 for each spin, with U = 1.7 eV on Mn: Mn, majority 0.99 × 2, 0.98, 0.48, 0.47 and minority 0.31 × 2, 0.24, 0.19, 0.17.", "The electrons with a U may settle in several states, and this is the lowest that a search found in this cell.", "The band gap is indirect, from the zone-boundary point k = (0, 0.5, 0) to the zone-boundary point k = (0, 0, 0.5). The least direct gap lies at the zone-boundary point k = (0, 0.5, 0). Here k is in the reciprocal axes of the conventional cell."]}, "run_times": {"relaxation_and_ground_state": ["The learned potential PET-OMat, first guess at the structure, which DFT may not use (28 atoms): 14 s on 4 vCPUs (AMD EPYC).", "r²SCAN+U single point, 7 runs (28 atoms): from 22 s (24 k-points, light settings) to 67 s (24 k-points, spin-polarised) on 4 vCPUs (Intel Xeon), summing to 5.4 min.", "r²SCAN+U single point, 15 runs (spin-polarised): from 14 s (28 atoms, 24 k-points, light settings) to 87 s (28 atoms, 80 k-points) on 16 vCPUs (Intel Xeon), summing to 9.0 min.", "r²SCAN+U search for the lowest filling of the orbitals, 2 runs (28 atoms, 8 k-points, spin-polarised, light settings): 72 s to 2.0 min each on 4 vCPUs (Intel Xeon).", "r²SCAN+U relaxation (28 atoms, 24 k-points, spin-polarised, 7 steps): 52 s on 16 vCPUs (Intel Xeon).", "r²SCAN+U single point with band energies, 2 runs (28 atoms, 80 k-points, spin-polarised): 2.3 min (bands at 41 k-points) and 2.5 min (bands at 75 k-points) on 16 vCPUs (Intel Xeon).", "Together these used 4.5 vCPU-hours."]}}